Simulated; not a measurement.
{"material": "amorphous SiO₂/largely crystalline HfO₂ with an oxide layer of 75% Y and 25% La", "family": "dipole layers between amorphous silica and largely crystalline hafnia", "design": {"dopant": "Y", "codopant": "La", "share": 25}, "added_cations_1e14_per_cm2": {"La": 1.81, "Y": 5.44}, "method": "Learned potentials made this structure. NEP89 quenched the two films, and PET-MAD relaxed them, and then, with every mass set to 25 u, melted the middle of the stack at 5000 K, held it at 3200 K for 4.5 ps, cooled it to 1400 K in 9 ps and then to 100 K, and relaxed it. r²SCAN at 500 eV (PAW, Γ point, dipole correction) then relaxed it for up to 12 steps, towards 0.12 eV/Å. Atoms tagged 0 stayed where the potentials put them, and those tagged 2 moved as one body. The undoped stacks' and crystalline oxides' values were calculated beforehand in the DFT code, with the same PAW files. A threshold shift is the vacuum step of a blank, which is the same stack with a layer of HfO₂, less this stack's.", "check_against_measurements": "This method missed its check: for six elements, differences between mean shifts were 0.32 V off, where 0.25 was allowed and predicting no change gives 0.44. That supports a large change's direction, and not its size. The other quantities are unchecked. Measured with Y alone, in other stacks: −0.14 V for 0.1 nm of its oxide, and −0.22 V for 0.7 nm (Zheng et al., IEEE Transactions on Electron Devices, 2022).", "limits": "There is no silicon channel, gate metal or fixed charge, and the layer was put at the interface by hand. The potentials have no explicit long-range electrostatics. PET-MAD's energies favour large dipoles more than r²SCAN's do, so it probably exaggerates differences between layers. The slab's free faces can set its gap. The melt's height is fixed by an assumed volume for each oxide, which the added thickness mostly repeats.", "note": "This is one small glass. Its step scatters from glass to glass by 0.6 to 1.2 V, depending on the layer, so only the mean of many is a prediction. A state's shares are as the DFT code divides it among the atoms, and another division would give other shares.", "zero_of_the_shifts": "The blank only adds HfO₂ to HfO₂, which should shift nothing, yet its vacuum step lies 0.26 ± 0.05 V from that of the stack with no layer, for an unknown cause. So the zero of these shifts is unsure by about that much, and those from the blank were mostly more negative than the measured ones.", "threshold_shift_of_all_cells_V": {"mean": -0.357, "standard_error": 0.072, "cells": 128, "mean_from_the_stack_with_no_layer": -0.092}, "r2SCAN": {"vacuum_step_hafnia_less_silica_eV": -2.248, "slab_gap_eV": 3.823, "highest_filled_state_shares": {"Si": 0.02, "O": 0.95, "Hf": 0.0, "Y": 0.01, "La": 0.02}, "lowest_empty_state_shares": {"Si": 0.0, "O": 0.39, "Hf": 0.61, "Y": 0.0, "La": 0.0}, "threshold_shift_V": 0.106, "largest_force_left_eV_per_angstrom": 0.984, "dopants": {"La": {"effective_coordination_number": 4.57, "oxygen_bond_angstrom": 2.337, "share_of_its_oxygens_on_Si": 0.8, "share_of_its_oxygens_on_Hf": 0.4}, "Y": {"effective_coordination_number": 5.25, "oxygen_bond_angstrom": 2.268, "share_of_its_oxygens_on_Si": 0.57, "share_of_its_oxygens_on_Hf": 0.57}}, "Si_O_Si_bridges": 37, "oxygens_on_one_Si": 22, "O_O_bonds": 0}, "structure_from_the_learned_potentials": {"cell_angstrom": [10.5, 10.5, 30.0], "elements": "Si Si O O O Si O Si Si O O Si O O Si O O O O O O Si O O Si Si Si Si O O O Si O O O O Si O Si O O O O O Si O O O Si O O Si O Si O O Si O O O Si O Si O O O O O Si O Si O Hf O Hf O O O O O O O O O Hf Hf Hf Hf O O O O O O O Hf Hf Hf O O O O O Hf Hf O O O O Hf O Hf O O O Hf O Hf Hf O Hf O O Hf O O O O Hf Hf Hf O Hf O O O O O Hf O Hf O O O O O O O Y Y La O O Y O O Y O Y Y La O O O", "tags": "11010011101110000100101101000010011000100000001101111100010111110011101111111111112121212122211211222122222122221212212212121221212111212111122211111111111111111111", "positions_angstrom": [[0.833, 3.992, 13.245], [5.787, 7.574, 9.809], [6.332, 1.3, 5.494], [2.308, 4.722, 13.271], [5.314, 8.679, 8.701], [4.929, 1.329, 6.348], [1.42, 0.927, 10.71], [8.02, 2.999, 10.634], [2.986, 9.876, 13.875], [9.841, 3.925, 7.221], [8.018, 3.936, 11.959], [5.004, 0.356, 14.73], [4.766, 4.957, 12.309], [1.359, 10.039, 5.74], [8.41, 9.022, 7.688], [3.289, 8.158, 5.921], [5.456, 6.79, 6.717], [6.779, 2.036, 10.981], [3.045, 9.826, 7.933], [9.927, 9.384, 7.259], [4.529, 6.712, 10.267], [8.284, 3.799, 7.683], [2.905, 9.996, 12.303], [1.64, 9.082, 14.317], [10.483, 0.13, 6.386], [0.105, 9.353, 14.98], [7.74, 1.018, 6.268], [6.879, 6.454, 7.412], [4.402, 2.863, 6.428], [0.426, 1.409, 7.256], [0.695, 3.231, 11.851], [3.821, 6.833, 6.7], [3.861, 0.31, 5.657], [3.426, 0.844, 14.505], [6.322, 4.494, 16.891], [8.003, 7.577, 7.083], [0.567, 2.962, 7.647], [3.082, 6.84, 8.178], [0.429, 2.208, 10.662], [7.867, 2.301, 7.255], [8.279, 9.181, 9.28], [9.19, 0.723, 5.515], [6.716, 6.516, 9.031], [3.444, 5.372, 6.073], [4.472, 10.071, 8.707], [1.948, 3.514, 7.073], [10.317, 5.503, 17.565], [4.034, 0.066, 10.155], [2.856, 9.693, 6.303], [0.648, 3.033, 14.488], [9.303, 1.906, 10.825], [3.484, 5.809, 9.397], [6.634, 8.124, 11.057], [2.315, 2.731, 17.944], [8.104, 3.951, 9.274], [0.556, 2.949, 9.265], [3.469, 4.04, 7.023], [9.922, 0.081, 14.235], [7.447, 10.14, 7.05], [9.885, 7.904, 14.93], [5.992, 5.089, 15.358], [3.553, 2.074, 11.775], [3.295, 5.582, 12.184], [10.351, 5.307, 13.37], [3.98, 4.497, 8.528], [5.157, 0.792, 7.881], [2.597, 5.329, 10.665], [8.477, 9.712, 11.923], [2.984, 0.712, 11.212], [7.414, 4.981, 6.987], [8.238, 8.616, 10.812], [9.113, 7.307, 11.095], [7.534, 6.301, 20.396], [0.598, 8.203, 18.746], [7.466, 1.865, 20.17], [9.36, 2.598, 20.613], [0.861, 2.97, 18.786], [5.525, 5.537, 20.36], [8.219, 1.912, 14.982], [7.282, 6.014, 14.949], [10.405, 0.296, 19.041], [9.55, 5.573, 20.386], [2.332, 9.64, 24.498], [5.704, 2.642, 20.806], [2.33, 2.956, 22.972], [4.204, 7.638, 16.45], [5.829, 8.205, 22.978], [0.718, 1.596, 20.393], [4.08, 6.802, 22.492], [5.011, 10.451, 19.771], [9.332, 9.636, 24.502], [7.58, 9.324, 22.685], [2.329, 1.58, 24.444], [9.345, 8.138, 20.872], [1.838, 5.627, 19.63], [4.082, 0.291, 24.069], [1.764, 9.884, 18.101], [9.134, 9.218, 19.093], [2.33, 6.83, 24.447], [0.58, 9.323, 22.682], [0.583, 6.802, 22.491], [5.965, 0.807, 13.529], [0.58, 4.073, 22.679], [5.83, 2.957, 22.972], [7.581, 0.289, 24.07], [2.328, 4.388, 24.498], [7.579, 6.804, 22.491], [4.665, 5.966, 15.403], [4.079, 1.552, 22.488], [7.581, 5.54, 24.071], [0.583, 1.552, 22.486], [9.331, 2.956, 22.972], [6.066, 8.15, 16.782], [5.832, 4.385, 24.501], [7.586, 4.324, 19.487], [4.08, 5.54, 24.073], [7.582, 1.552, 22.487], [6.998, 2.551, 16.319], [0.581, 5.539, 24.07], [9.331, 6.827, 24.445], [9.55, 4.173, 18.849], [4.081, 4.074, 22.684], [2.416, 7.939, 20.884], [9.331, 8.206, 22.976], [2.038, 1.314, 17.251], [4.084, 9.326, 22.681], [9.33, 1.576, 24.44], [3.551, 9.276, 17.524], [2.332, 8.206, 22.975], [4.211, 7.066, 20.303], [0.581, 0.291, 24.068], [3.917, 6.592, 18.259], [1.805, 5.788, 17.647], [2.186, 7.015, 16.128], [5.83, 9.634, 24.506], [2.31, 2.671, 20.963], [9.331, 4.386, 24.499], [2.266, 0.303, 19.91], [3.966, 1.372, 20.427], [7.742, 10.472, 19.81], [0.609, 6.968, 20.413], [5.832, 1.574, 24.439], [7.581, 4.074, 22.682], [5.828, 6.825, 24.447], [8.001, 7.283, 18.749], [5.887, 7.958, 20.794], [4.38, 9.215, 14.62], [8.773, 3.0, 17.379], [5.441, 4.06, 18.845], [8.209, 0.965, 12.928], [8.208, 6.036, 12.657], [2.972, 7.058, 12.744], [2.447, 4.034, 17.015], [6.098, 10.066, 17.997], [8.304, 9.482, 17.304], [3.709, 2.639, 18.778], [1.38, 6.763, 14.101], [5.678, 0.812, 16.13], [8.123, 7.423, 16.53], [5.348, 2.9, 12.463], [10.331, 1.735, 16.039], [6.55, 1.97, 18.323], [0.526, 9.84, 16.466], [6.004, 3.602, 14.655]]}, "structure_after_r2SCAN": {"cell_angstrom": [10.5, 10.5, 30.0], "elements": "Si Si O O O Si O Si Si O O Si O O Si O O O O O O Si O O Si Si Si Si O O O Si O O O O Si O Si O O O O O Si O O O Si O O Si O Si O O Si O O O Si O Si O O O O O Si O Si O Hf O Hf O O O O O O O O O Hf Hf Hf Hf O O O O O O O Hf Hf Hf O O O O O Hf Hf O O O O Hf O Hf O O O Hf O Hf Hf O Hf O O Hf O O O O Hf Hf Hf O Hf O O O O O Hf O Hf O O O O O O O Y Y La O O Y O O Y O Y Y La O O O", "tags": "11010011101110000100101101000010011000100000001101111100010111110011101111111111112121212122211211222122222122221212212212121221212111212111122211111111111111111111", "positions_angstrom": [[0.819, 4.162, 13.282], [5.794, 7.576, 9.809], [6.332, 1.3, 5.494], [2.276, 4.924, 13.304], [5.314, 8.679, 8.701], [4.929, 1.329, 6.348], [1.449, 1.093, 10.788], [8.021, 3.106, 10.685], [2.912, 10.216, 13.947], [9.841, 3.925, 7.221], [7.934, 4.141, 11.932], [4.886, 0.713, 14.888], [4.709, 5.195, 12.353], [1.359, 10.039, 5.74], [8.41, 9.022, 7.688], [3.289, 8.158, 5.921], [5.456, 6.79, 6.717], [6.793, 2.149, 11.082], [3.045, 9.826, 7.933], [9.927, 9.384, 7.259], [4.529, 6.722, 10.25], [8.284, 3.799, 7.683], [2.916, 10.278, 12.402], [1.558, 9.398, 14.3], [10.483, 0.13, 6.386], [0.073, 9.659, 15.042], [7.74, 1.018, 6.268], [6.879, 6.454, 7.412], [4.402, 2.863, 6.428], [0.426, 1.409, 7.256], [0.705, 3.455, 11.85], [3.821, 6.833, 6.7], [3.861, 0.31, 5.657], [3.314, 1.189, 14.583], [6.146, 4.981, 16.84], [8.003, 7.577, 7.083], [0.567, 2.962, 7.647], [3.082, 6.84, 8.178], [0.441, 2.355, 10.73], [7.867, 2.301, 7.255], [8.279, 9.181, 9.28], [9.19, 0.723, 5.515], [6.716, 6.516, 9.031], [3.444, 5.372, 6.073], [4.472, 10.071, 8.707], [1.948, 3.514, 7.073], [10.18, 6.069, 17.662], [3.997, 0.029, 10.162], [2.856, 9.693, 6.303], [0.631, 3.128, 14.459], [9.319, 2.068, 10.952], [3.48, 5.817, 9.39], [6.656, 8.1, 11.06], [2.159, 3.25, 17.856], [8.104, 3.951, 9.274], [0.556, 2.949, 9.265], [3.469, 4.04, 7.023], [9.785, 0.33, 14.309], [7.447, 10.14, 7.05], [9.862, 8.204, 15.024], [5.866, 5.531, 15.31], [3.693, 2.223, 11.622], [3.222, 5.756, 12.162], [10.333, 5.474, 13.479], [3.98, 4.497, 8.528], [5.157, 0.792, 7.881], [2.561, 5.393, 10.65], [8.27, 9.934, 11.899], [3.032, 0.856, 11.184], [7.414, 4.981, 6.987], [8.211, 8.749, 10.855], [9.196, 7.552, 11.267], [7.491, 6.954, 20.346], [0.49, 8.696, 18.702], [7.027, 2.182, 20.197], [9.098, 3.122, 20.442], [0.71, 3.487, 18.696], [5.443, 6.306, 20.399], [8.052, 2.229, 15.015], [7.161, 6.46, 14.902], [10.363, 0.808, 18.986], [9.42, 6.089, 20.398], [2.094, 10.345, 24.444], [5.474, 3.433, 20.776], [2.092, 3.66, 22.919], [4.122, 7.998, 16.48], [5.591, 8.909, 22.924], [0.5, 2.2, 20.323], [3.842, 7.506, 22.438], [5.248, 11.479, 19.963], [9.094, 10.341, 24.449], [7.342, 10.028, 22.632], [2.091, 2.284, 24.391], [9.149, 8.684, 20.802], [1.826, 6.258, 19.661], [3.844, 0.995, 24.016], [1.722, 10.368, 18.182], [9.074, 9.73, 18.947], [2.092, 7.535, 24.394], [0.342, 10.028, 22.629], [0.345, 7.507, 22.438], [5.849, 1.118, 13.678], [0.342, 4.778, 22.626], [5.592, 3.661, 22.919], [7.343, 0.994, 24.017], [2.09, 5.093, 24.445], [7.341, 7.508, 22.438], [4.546, 6.434, 15.31], [3.841, 2.257, 22.435], [7.343, 6.244, 24.018], [0.345, 2.256, 22.433], [9.093, 3.66, 22.918], [5.964, 8.578, 16.792], [5.594, 5.089, 24.448], [7.416, 5.196, 19.262], [3.842, 6.244, 24.02], [7.344, 2.256, 22.434], [6.875, 3.017, 16.322], [0.343, 6.244, 24.017], [9.093, 7.531, 24.392], [9.28, 4.661, 18.802], [3.843, 4.779, 22.631], [2.184, 8.614, 20.843], [9.093, 8.91, 22.923], [1.981, 1.764, 17.269], [3.846, 10.031, 22.628], [9.092, 2.28, 24.387], [3.541, 9.554, 17.911], [2.094, 8.911, 22.922], [3.987, 7.691, 20.226], [0.343, 0.995, 24.015], [3.909, 6.843, 18.201], [1.66, 6.267, 17.668], [2.098, 7.459, 16.153], [5.592, 10.338, 24.453], [2.068, 3.336, 20.911], [9.093, 5.091, 24.446], [2.197, 0.937, 19.91], [3.746, 2.134, 20.397], [7.672, 10.9, 19.706], [0.451, 7.502, 20.376], [5.594, 2.279, 24.386], [7.343, 4.779, 22.629], [5.59, 7.53, 24.394], [7.877, 7.948, 18.691], [5.493, 8.825, 20.665], [4.247, 9.568, 14.796], [8.662, 3.594, 17.223], [5.27, 4.824, 18.841], [8.095, 1.142, 12.997], [8.201, 6.195, 12.699], [2.832, 7.254, 12.628], [2.196, 4.529, 16.884], [5.982, 10.374, 18.12], [8.234, 9.995, 17.179], [3.551, 3.302, 18.707], [1.339, 7.017, 14.072], [5.52, 1.194, 16.296], [8.026, 7.867, 16.474], [5.357, 3.175, 12.472], [10.132, 2.037, 16.078], [6.526, 2.603, 18.347], [0.573, 10.219, 16.483], [5.945, 4.036, 14.627]]}, "run_times": ["melt and quench of 2 cells with the learned potential PET-MAD, 64 runs (164 atoms): 2,254 to 5,238 s each on 4 vCPUs (AMD EPYC, Intel Xeon).", "r²SCAN relaxation, 128 runs (164 atoms): 128 to 759 s each on 16 vCPUs (AMD EPYC, Intel Xeon).", "HSE06 single point, 4 runs (164 atoms): 476 to 512 s each on 16 vCPUs (AMD EPYC)."]}